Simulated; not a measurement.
{"formula": "C16H20Cl2FeMnN6O2", "space_group": "P-1", "property": "refractive index and optical absorption", "method": {"name": "r²SCAN+rVV10 by independent particles, moved to HSE06's gap, without excitons, local fields, phonons or spin–orbit coupling", "program": "dft"}, "notes": ["In a magnet one shift for all transitions is crude, and those within an ion's own shell, which colour many such crystals, are missing. Local fields would lower the index and the absorption most for light polarised perpendicular to its chains.", "The onsets share the error of HSE06's gap. In our tests on 44 magnetic insulators of 3d metals, HSE06 missed the measured gap, mostly an edge of absorption, by 0.7 eV on average, and was usually too wide.", "Coordinates of k are in the reciprocal axes of the conventional cell.", "The remaining notes are on the crystal's structure and ground state.", "Without a U, the gap in r²SCAN+rVV10 of a compound with moments on an open d shell can be several times too narrow.", "r²SCAN+rVV10 can choose the wrong magnetic order, or give one to a crystal that really has none."], "caution": "Some of these results are doubtful; see the notes after them.", "values": {"refractive_index_at_long_wavelengths": 1.71, "electronic_permittivity": 2.92, "refractive_index_at_589_nm": 1.73, "refractive_index_at_589_nm_by_polarisation": {"at 36° from c": 1.64, "at 33° from a": 1.75, "at 27° from b": 1.8}, "birefringence_at_long_wavelengths": 0.143, "birefringence_at_589_nm": 0.156, "abbe_number": 47, "onset_of_direct_absorption_at_1_per_μm_eV": 5.2, "onset_above_band_gap_eV": 0.51, "onset_of_direct_absorption_at_10_per_μm_eV": 6.67, "direct_absorption_at_589_nm_per_μm": 0, "efficiency_of_an_ideal_solar_cell_0.5_μm_thick_by_direct_absorption_percent": 0.0}, "structure": {"cell": {"a": 5.793, "b": 6.982, "c": 12.224, "alpha": 98.88, "beta": 101.3, "gamma": 103.2}, "sites": [["Mn", "1a", 0, 0, 0], ["Fe", "1f", 0.5, 0, 0.5], ["C", "2i", 0.023, 0.3718, 0.8701], ["C", "2i", 0.2726, 0.1827, 0.478], ["C", "2i", 0.3069, 0.707, 0.4783], ["C", "2i", 0.3445, 0.7952, 0.1594], ["C", "2i", 0.3505, 0.133, 0.3764], ["C", "2i", 0.389, 0.8001, 0.5966], ["C", "2i", 0.4748, 0.3642, 0.6871], ["C", "2i", 0.4837, 0.2808, 0.5682], ["O", "2i", 0.1202, 0.8695, 0.8493], ["N", "2i", 0.0966, 0.5529, 0.2088], ["N", "2i", 0.1226, 0.7792, 0.0971], ["N", "2i", 0.331, 0.6622, 0.2264], ["H", "2i", 0.0127, 0.7343, 0.8148], ["H", "2i", 0.0862, 0.1488, 0.4864], ["H", "2i", 0.1198, 0.6409, 0.4307], ["H", "2i", 0.2173, 0.429, 0.9064], ["H", "2i", 0.2318, 0.0574, 0.294], ["H", "2i", 0.2773, 0.8411, 0.8787], ["H", "2i", 0.2743, 0.8177, 0.6555], ["H", "2i", 0.3026, 0.2895, 0.7044], ["H", "2i", 0.5127, 0.8988, 0.1581], ["H", "2i", 0.5107, 0.4747, 0.2999], ["Cl", "2i", 0.4061, 0.2456, 0.076]], "relaxed_in": "r²SCAN+rVV10", "starting_structure": "a measured one from the Crystallography Open Database"}, "ground_state": {"method": "r²SCAN+rVV10", "program": "dft", "energy_above_hull_meV_per_atom": 219, "magnetic_order": "ferromagnetic", "kind_of_order_is_decided_in_this_method": false}, "notes_on_the_results": {"notes": ["The shift to HSE06's gap, of 2.02 eV, is probably set by d or f levels. It would then be false for the other transitions, and this spectrum far from the real one.", "Every transition is moved up by 2.02 eV, which makes the least direct gap 4.71 eV, as in HSE06. That is also its band gap, to within 0.02 eV.", "The transition across r²SCAN+rVV10's least direct gap, at the zone-boundary point k = (0.5, −0.5, 0), is forbidden or nearly so: its Kane energy 2|p|²/m is under 0.01 eV. The first transition at that point whose mean Kane energy is 1 eV or more lies 2.11 eV higher.", "Direct absorption that is under 1 per μm, but can still matter in a thick piece, begins at the least direct gap of 4.71 eV.", "Some polarisation reaches 1 per μm at 5.11 eV, and each has done so by 5.50 eV. But they don't all reach it at once until 6.70 eV.", "Up to 12 eV, the mean ε₂, smoothed, has peaks of 3.4 at 6.9 eV and 3.7 at 9.6 eV.", "If this gap lies between the filled and the empty d levels of Fe, HSE06 may overstate it, since in pyrite it sets such levels over 1 eV farther apart than GW does (Zhang and Jiang, 2021, Front. Chem. 9, 747972). The onsets would then be too high, and the index too low.", "The remaining notes are on the crystal's structure and ground state.", "Its volume ends 6% smaller than in the measured structure from which it began. The calculation leaves out thermal and zero-point expansion.", "The magnetic order is undecided, since the lowest states are too close to rank with confidence."], "on_the_method": {"known_error": "In our test on pyrite, in which so large a shift was set by d levels, this method put the edge of absorption over 1 eV too high."}}, "run_times": {"this_property": ["HSE06 single point with band energies (48 atoms, 24 k-points, bands at 4 k-points, spin-polarised): 45 s on 32 vCPUs (AMD EPYC).", "r²SCAN+rVV10 single point with independent-particle optics, 2 runs (48 atoms, 120 k-points, spin-polarised): 1.8 min (1 k-point for the optics, 77 empty bands) and 43 min (124 empty bands) on 16 vCPUs (AMD EPYC).", "Together these used 12 vCPU-hours."]}}